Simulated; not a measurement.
{"formula": "Y2NiAs2", "space_group": "P6_3/mmc", "property": "surface energy and work function", "of": {"face": "(0 0 0 1)", "terminations": ["NiAs, with Y at 1.90 Å beneath it as cut", "Y, with As at 1.68 Å beneath it as cut"]}, "method": {"name": "r²SCAN on a slab", "program": "dft", "known_error": "In our r²SCAN tests, work functions were 0.2 eV too low on average and up to 0.7 (37 faces of 16 crystals), and five elements' mean surface energies within 21% of measurement; compounds' are untested."}, "notes": ["The slab has no spin, so any moment that Ni would take up at the face is left out.", "The surface stress is rough: in our test on one face of a metal, it went from 0.8 to 1.9 N/m with the mesh and the thickness.", "The cut breaks 20.8 Y–As (3.03 Å) and 20.8 Y–Ni (3.03 Å) bonds per nm², for the two new faces together.", "The slab's two sides differ, so its energy and stress are their means, and any pair of numbers is in the order of the terminations.", "The slab is bare and stoichiometric. A learned potential (PET-OMat) chose its cut and starting positions, from which r²SCAN relaxed it, with its middle held. A reconstruction may have been missed, and no other thickness was tried."], "caution": "Some of these results are doubtful; see the notes after them.", "values": {"mean_surface_energy_J_per_m2": 1.97, "work_function_eV": [5.31, 3.89], "mean_tensile_surface_stress_averaged_over_directions_N_per_m": 2.0, "outer_atoms_move_out_from_slab_middle_A": [{"Ni": 0.09, "As": 0.0}, {"Y": -0.09}]}, "structure": {"cell": {"a": 4.079, "c": 14.317}, "sites": [["Y", "4f", "1/3", "2/3", 0.6173], ["Ni", "2b", 0, 0, 0.25], ["As", "2a", 0, 0, 0], ["As", "2c", "1/3", "2/3", 0.25]], "relaxed_in": "r²SCAN", "starting_structure": "a calculated one from the Open Quantum Materials Database", "slab": {"atoms": 10, "thickness_A": 14.3, "surface_cell": {"a": 4.08, "b": 4.08, "gamma": 120.0}}}, "ground_state": {"method": "r²SCAN", "program": "dft", "energy_above_hull_meV_per_atom": 36, "magnetic_order": "none"}, "notes_on_the_results": {"notes": ["Another cut of this face gives 1.76 J/m², as the mean of its two sides.", "Another cut of this face, which the learned potential puts about as low or lower, wasn't calculated to the end or failed a check."]}, "run_times": {"this_property": ["The learned potential PET-OMat, first guess at the structure, which DFT may not use (10 atoms): 11 s on 4 vCPUs (AMD EPYC).", "The learned potential PET-OMat, screening and relaxations of candidate slabs, 3 runs (at most 112 atoms): from 26 s (1 face) to 2.8 min (14 faces) on 16 vCPUs, summing to 4.1 min.", "r²SCAN relaxation in a fixed cell, 5 runs (cell with vacuum): from 10 s (10 atoms, 81 k-points, 4 steps) to 1.8 min (60 atoms, 15 k-points, 6 steps) on 16 vCPUs, summing to 5.0 min.", "r²SCAN single point, 7 runs: from 16 s (20 atoms, 112 k-points, cell with vacuum) to 1.8 min (60 atoms, 28 k-points, cell with vacuum) on 16 vCPUs, summing to 6.4 min.", "r²SCAN single point, 2 runs (10 atoms): 11 s (980 k-points) and 14 s (196 k-points, cell with vacuum) on 4 vCPUs (AMD EPYC).", "Together these used 4.2 vCPU-hours.", "These runs were for 5 cuts of its faces together."]}}